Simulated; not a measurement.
{"formula": "TaWGe", "space_group": "P-62m", "property": "orbital make-up of the electronic states", "method": {"name": "r²SCAN, with Löwdin's projections of the states", "program": "our DFT code", "known_error": "In our tests on 61 crystals, our DFT code and VASP agreed within 0.05 eV on a centre and 1 point on a share nine times in ten, but another choice of orbitals often changes a share by 10 to 60% of itself, and typically moves a centre by 0.1 eV, or by 0.3 for an early metal's d and 0.7 for a metal's p."}, "notes": ["Our DFT code projects the states on free atoms' orbitals, made orthogonal by Löwdin's method, and our own script averages over energy, so counts and shares are approximate.", "A shell's centre is the mean energy of the middle 80% of its filled states, over all its element's atoms, and its marks are the means around their 10% and 90% points. Its count includes its share of the bonds, so a formally empty shell has one too.", "Energies are from the Fermi level, and states are counted down to −17 eV. A shell may have gaps between its marks, so its centre is a mean and needn't be a level. Weight in a distant band can pull a mark far out, and the centre too.", "Densities of states are of both spins, and are converged to about 5%, except beside narrow peaks and in dips. Those at the Fermi level are averaged over about 0.1 eV, so beside a steep edge they take in its tail.", "The rest of the states lies in shells that aren't named, such as most elements' outer s, or in no orbital, as between the atoms. Most metals' empty p shells aren't projected on, so their neighbours' counts and shares take in part of that weight.", "These states are calculated without spin–orbit coupling, which would split Ta 5d and W 5d."], "structure": {"cell": {"a": 7.053, "c": 3.327}, "sites": [["Ta", "3f", 0.3985, 0, 0], ["W", "3g", 0.7372, 0, 0.5], ["Ge", "1a", 0, 0, 0], ["Ge", "2d", "1/3", "2/3", 0.5]], "relaxed_in": "r²SCAN", "starting_structure": "a calculated one from the Open Quantum Materials Database"}, "values": {"filled_shells": {"Ta 5d": {"electrons_per_atom": 4.0, "centre_eV": -2.84, "lower_mark_eV": -6.6, "upper_mark_eV": -0.8}, "W 5d": {"electrons_per_atom": 5.2, "centre_eV": -2.49, "lower_mark_eV": -5.9, "upper_mark_eV": -0.5}, "Ge 4s": {"electrons_per_atom": 1.2, "centre_eV": -10.22, "lower_mark_eV": -11.5, "upper_mark_eV": -6.2}, "Ge 4p": {"electrons_per_atom": 2.9, "centre_eV": -4.4, "lower_mark_eV": -6.7, "upper_mark_eV": -1.9}}, "states_at_the_fermi_level_per_eV_per_atom": 0.28, "mean_states_per_eV_per_atom_in_ranges_from_the_fermi_level": {"−1.5 to 0 eV": 0.64, "−0.3 to 0 eV": 0.38, "0 to 0.3 eV": 0.27, "0 to 1.5 eV": 0.4}, "shares_at_the_fermi_level_percent": {"W 5d": 55, "Ta 5d": 33, "Ge 4p": 7, "Ge 4s": 1, "the rest": 4}, "states_at_the_fermi_level_per_eV_per_atom_of_its_element": {"Ta 5d": 0.28, "W 5d": 0.47, "Ge 4s": 0.008, "Ge 4p": 0.063}}, "ground_state": {"method": "r²SCAN", "program": "our DFT code", "energy_above_hull_meV_per_atom": 66, "magnetic_order": "none"}, "notes_on_the_results": {"notes": ["Within 1.5 eV of the Fermi level the density of states, per eV and atom and averaged over about 0.1 eV, is highest (1.00) at −0.55 eV. It stays above half of that from −1.23 to −0.28 eV. Within 1.5 eV of the Fermi level it is lowest (0.17) at +0.70 eV."]}, "run_times": {"this_property": ["Our DFT code, r²SCAN single point with density of states (9 atoms, 396 k-points, 2,420-point k-mesh for the density of states): 35 s on 16 vCPUs (Intel Xeon)."]}}